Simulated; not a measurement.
{"material": "amorphous SiO₂/largely crystalline HfO₂ with an oxide layer of 75% Ag and 25% Ti", "family": "dipole layers between amorphous silica and largely crystalline hafnia", "design": {"dopant": "Ag", "codopant": "Ti", "share": 25}, "added_cations_1e14_per_cm2": {"Ag": 5.44, "Ti": 1.81}, "method": "Learned potentials made this structure. NEP89 quenched the two films, and PET-MAD relaxed them, and then, with every mass set to 25 u, melted the middle of the stack at 5000 K, held it at 3200 K for 4.5 ps, cooled it to 1400 K in 9 ps and then to 100 K, and relaxed it. r²SCAN at 500 eV (PAW, Γ point, dipole correction) then relaxed it for up to 12 steps, towards 0.12 eV/Å. Atoms tagged 0 stayed where the potentials put them, and those tagged 2 moved as one body. The undoped stacks' and crystalline oxides' values were calculated beforehand in the DFT code, with the same PAW files. A threshold shift is the vacuum step of a blank, which is the same stack with a layer of HfO₂, less this stack's.", "check_against_measurements": "This method missed its check: for six elements, differences between mean shifts were 0.32 V off, where 0.25 was allowed and predicting no change gives 0.44. That supports a large change's direction, and not its size. The other quantities are unchecked. No measured shift was compared for Ag. Measured with Ti alone, in other stacks: about +0.25 V for 1 nm of its oxide (Maeng et al., Applied Physics Letters 96, 082905, 2010).", "limits": "There is no silicon channel, gate metal or fixed charge, and the layer was put at the interface by hand. The potentials have no explicit long-range electrostatics. PET-MAD's energies favour large dipoles more than r²SCAN's do, so it probably exaggerates differences between layers. The slab's free faces can set its gap. The melt's height is fixed by an assumed volume for each oxide, which the added thickness mostly repeats.", "note": "This is one small glass. Its step scatters from glass to glass by 0.6 to 1.2 V, depending on the layer, so only the mean of many is a prediction. A state's shares are as the DFT code divides it among the atoms, and another division would give other shares.", "zero_of_the_shifts": "The blank only adds HfO₂ to HfO₂, which should shift nothing, yet its vacuum step lies 0.26 ± 0.05 V from that of the stack with no layer, for an unknown cause. So the zero of these shifts is unsure by about that much, and those from the blank were mostly more negative than the measured ones.", "threshold_shift_of_all_cells_V": {"mean": -0.882, "standard_error": 0.079, "cells": 122, "mean_from_the_stack_with_no_layer": -0.603}, "r2SCAN": {"vacuum_step_hafnia_less_silica_eV": 0.143, "slab_gap_eV": 2.578, "highest_filled_state_shares": {"O": 0.44, "Si": 0.0, "Hf": 0.03, "Ag": 0.51, "Ti": 0.01}, "lowest_empty_state_shares": {"O": 0.42, "Si": 0.04, "Hf": 0.04, "Ag": 0.45, "Ti": 0.05}, "threshold_shift_V": -1.538, "largest_force_left_eV_per_angstrom": 0.136, "dopants": {"Ag": {"effective_coordination_number": 3.06, "oxygen_bond_angstrom": 2.298, "share_of_its_oxygens_on_Si": 0.56, "share_of_its_oxygens_on_Hf": 0.62}, "Ti": {"effective_coordination_number": 3.88, "oxygen_bond_angstrom": 1.843, "share_of_its_oxygens_on_Si": 0.29, "share_of_its_oxygens_on_Hf": 0.57}}, "Si_O_Si_bridges": 43, "oxygens_on_one_Si": 10, "O_O_bonds": 0}, "structure_from_the_learned_potentials": {"cell_angstrom": [10.5, 10.5, 28.0], "elements": "O O Si O Si O O O O O Si Si O O O O O O O Si O O Si O O O O O Si O O O O Si O Si O Si O O Si O O O Si O O O Si O Si Si Si Si Si O O O O O O O O O Si Si Si Si O Si O Si O O O Hf O O O O O O O Hf Hf O O O O O Hf Hf O O O O O O Hf Hf O O Hf O Hf O O Hf Hf O Hf Hf O O Hf O Hf O O Hf O O O O O O Hf O Hf O O Hf O O O Hf O Hf Hf O O Hf Hf O O Ag O Ag Ag Ti Ag O Ti O Ag O O Ag O", "tags": "111011001000011111000100110010101011101010011011010000000011000001111111212212121112222111212211112111111221122112221222212122221122111211222112111111111111111", "positions_angstrom": [[2.218, 3.438, 11.68], [10.201, 4.621, 9.285], [1.312, 0.663, 9.096], [2.556, 7.418, 8.506], [3.062, 2.1, 11.348], [3.599, 8.097, 19.014], [2.048, 0.667, 7.679], [3.734, 3.728, 5.746], [1.307, 9.619, 9.628], [0.396, 8.59, 7.462], [4.088, 7.032, 8.156], [5.14, 9.681, 6.627], [4.251, 5.845, 7.068], [4.283, 1.024, 14.926], [5.142, 10.168, 12.725], [7.886, 1.206, 12.934], [0.167, 7.261, 9.653], [0.739, 5.573, 11.513], [7.866, 5.01, 7.357], [4.957, 4.532, 6.43], [5.914, 10.472, 7.828], [8.258, 10.5, 8.985], [1.022, 4.642, 8.319], [4.654, 8.32, 7.366], [7.504, 3.762, 12.194], [6.367, 9.265, 10.172], [7.579, 8.41, 7.657], [7.849, 2.363, 8.096], [8.547, 2.466, 12.23], [9.134, 9.117, 5.585], [9.802, 3.116, 12.991], [1.551, 3.405, 7.408], [7.019, 4.29, 9.694], [1.189, 8.236, 8.81], [7.279, 8.49, 12.646], [10.142, 5.892, 10.352], [4.773, 7.961, 11.734], [7.139, 3.821, 8.176], [3.414, 5.772, 11.535], [9.204, 5.132, 5.214], [2.153, 4.906, 11.064], [6.347, 9.361, 5.551], [3.873, 10.435, 5.954], [2.213, 4.892, 9.407], [5.994, 9.038, 11.832], [7.524, 7.031, 5.47], [6.074, 5.762, 11.657], [10.387, 1.377, 8.825], [2.306, 0.413, 6.096], [2.252, 1.456, 10.104], [7.704, 5.474, 5.808], [7.001, 9.549, 8.652], [0.225, 5.644, 5.601], [2.143, 3.384, 5.866], [7.676, 8.526, 6.032], [5.615, 3.677, 7.647], [6.231, 4.824, 5.402], [2.024, 1.841, 5.362], [4.899, 6.62, 9.469], [8.756, 2.111, 10.641], [0.423, 7.21, 5.145], [0.58, 5.734, 7.195], [1.295, 9.807, 5.43], [1.266, 4.502, 5.037], [0.193, 8.676, 5.87], [4.758, 6.509, 11.087], [7.354, 4.944, 11.115], [8.808, 1.5, 9.163], [8.64, 5.935, 10.929], [7.648, 1.358, 18.018], [7.644, 2.916, 18.533], [3.808, 0.116, 13.651], [9.174, 6.848, 21.129], [0.401, 5.535, 19.263], [7.424, 9.601, 22.902], [5.677, 8.312, 22.522], [4.018, 0.217, 19.281], [2.178, 4.329, 20.939], [0.503, 8.266, 19.101], [3.928, 1.918, 22.961], [5.99, 5.547, 17.198], [4.869, 9.599, 17.056], [2.21, 5.919, 17.551], [9.18, 3.07, 22.527], [0.426, 0.485, 21.428], [5.682, 4.32, 20.942], [0.43, 1.919, 22.956], [2.355, 0.673, 17.378], [0.453, 0.265, 19.21], [6.55, 1.152, 16.874], [9.175, 8.313, 22.521], [9.314, 9.522, 18.805], [3.921, 9.603, 22.896], [7.425, 7.161, 22.949], [2.165, 3.354, 16.977], [1.506, 4.04, 14.228], [3.949, 5.112, 19.337], [3.87, 5.999, 14.924], [7.426, 5.73, 21.422], [0.585, 1.807, 17.159], [4.73, 2.769, 17.978], [10.06, 8.567, 14.305], [5.264, 9.051, 18.943], [0.63, 6.032, 15.568], [2.161, 9.517, 18.735], [3.923, 7.163, 22.948], [3.926, 4.358, 22.894], [0.378, 6.921, 17.528], [2.116, 4.361, 18.781], [0.422, 9.604, 22.893], [3.924, 5.732, 21.422], [7.532, 6.831, 17.365], [7.493, 5.438, 19.316], [7.43, 1.916, 22.963], [3.927, 0.485, 21.434], [0.428, 4.359, 22.89], [2.405, 5.036, 15.678], [5.68, 9.571, 20.944], [2.177, 6.851, 21.124], [5.68, 3.067, 22.529], [2.179, 1.599, 21.14], [9.13, 0.811, 17.542], [5.676, 6.845, 21.132], [8.83, 5.951, 13.854], [2.174, 9.575, 20.939], [9.178, 4.324, 20.939], [2.179, 3.07, 22.525], [5.679, 1.596, 21.147], [4.343, 1.048, 17.012], [0.338, 3.02, 18.807], [9.177, 1.599, 21.143], [7.428, 0.482, 21.436], [9.251, 8.207, 17.295], [7.439, 0.308, 19.272], [1.512, 8.591, 16.748], [2.175, 8.315, 22.518], [7.388, 7.579, 15.455], [5.689, 4.314, 18.718], [0.425, 5.734, 21.417], [7.431, 4.357, 22.897], [9.17, 9.574, 20.942], [9.202, 4.253, 18.838], [10.11, 4.453, 14.569], [0.426, 7.163, 22.944], [2.93, 1.093, 12.631], [1.021, 1.792, 13.819], [0.508, 0.445, 15.506], [5.136, 1.547, 9.199], [5.947, 6.05, 14.371], [1.065, 9.318, 15.097], [5.706, 2.235, 13.022], [7.108, 8.203, 18.721], [8.453, 7.706, 13.988], [4.578, 2.441, 11.023], [7.438, 1.089, 14.95], [9.957, 3.158, 16.077], [9.178, 5.606, 17.331], [4.265, 7.822, 15.987], [2.723, 9.502, 14.145]]}, "structure_after_r2SCAN": {"cell_angstrom": [10.5, 10.5, 28.0], "elements": "O O Si O Si O O O O O Si Si O O O O O O O Si O O Si O O O O O Si O O O O Si O Si O Si O O Si O O O Si O O O Si O Si Si Si Si Si O O O O O O O O O Si Si Si Si O Si O Si O O O Hf O O O O O O O Hf Hf O O O O O Hf Hf O O O O O O Hf Hf O O Hf O Hf O O Hf Hf O Hf Hf O O Hf O Hf O O Hf O O O O O O Hf O Hf O O Hf O O O Hf O Hf Hf O O Hf Hf O O Ag O Ag Ag Ti Ag O Ti O Ag O O Ag O", "tags": "111011001000011111000100110010101011101010011011010000000011000001111111212212121112222111212211112111111221122112221222212122221122111211222112111111111111111", "positions_angstrom": [[2.267, 3.468, 11.629], [10.198, 4.622, 9.272], [1.316, 0.664, 9.09], [2.556, 7.418, 8.506], [3.107, 2.141, 11.269], [4.147, 7.964, 18.549], [2.048, 0.667, 7.679], [3.734, 3.728, 5.746], [1.324, 9.622, 9.628], [0.396, 8.59, 7.462], [4.088, 7.032, 8.156], [5.14, 9.681, 6.627], [4.251, 5.845, 7.068], [4.442, 1.062, 14.652], [5.278, 10.244, 12.518], [7.822, 1.06, 12.575], [0.16, 7.261, 9.648], [0.729, 5.556, 11.498], [7.866, 5.01, 7.357], [4.957, 4.532, 6.43], [5.914, 10.472, 7.828], [8.221, 10.531, 9.042], [1.022, 4.642, 8.319], [4.654, 8.32, 7.366], [7.421, 3.724, 12.145], [6.357, 9.184, 10.102], [7.579, 8.41, 7.657], [7.849, 2.363, 8.096], [8.482, 2.44, 12.172], [9.134, 9.117, 5.585], [9.609, 3.054, 13.143], [1.551, 3.405, 7.408], [7.02, 4.306, 9.672], [1.189, 8.236, 8.81], [7.384, 8.449, 12.499], [10.135, 5.888, 10.344], [4.821, 7.973, 11.759], [7.139, 3.821, 8.176], [3.374, 5.855, 11.513], [9.204, 5.132, 5.214], [2.158, 4.936, 11.036], [6.347, 9.361, 5.551], [3.873, 10.435, 5.954], [2.216, 4.914, 9.384], [6.073, 9.02, 11.761], [7.524, 7.031, 5.47], [6.062, 5.754, 11.613], [10.38, 1.33, 8.775], [2.306, 0.413, 6.096], [2.252, 1.518, 10.042], [7.704, 5.474, 5.808], [7.001, 9.549, 8.652], [0.225, 5.644, 5.601], [2.143, 3.384, 5.866], [7.676, 8.526, 6.032], [5.615, 3.677, 7.647], [6.231, 4.824, 5.402], [2.024, 1.841, 5.362], [4.891, 6.637, 9.473], [8.874, 2.264, 10.579], [0.423, 7.21, 5.145], [0.58, 5.734, 7.195], [1.295, 9.807, 5.43], [1.266, 4.502, 5.037], [0.193, 8.676, 5.87], [4.757, 6.534, 11.096], [7.336, 4.942, 11.094], [8.823, 1.521, 9.163], [8.639, 5.917, 10.94], [8.048, 1.232, 17.628], [8.052, 2.764, 18.192], [3.942, 0.113, 13.419], [9.672, 6.699, 20.632], [0.891, 5.35, 18.72], [7.923, 9.452, 22.405], [6.175, 8.163, 22.026], [4.559, 0.114, 18.783], [2.677, 4.179, 20.442], [0.966, 8.106, 18.663], [4.427, 1.769, 22.464], [6.493, 5.409, 16.715], [5.279, 9.482, 16.555], [2.717, 5.679, 17.016], [9.679, 2.92, 22.03], [0.924, 0.335, 20.931], [6.181, 4.171, 20.445], [0.928, 1.769, 22.459], [2.762, 0.453, 17.026], [0.884, 0.113, 18.689], [6.864, 1.106, 16.559], [9.673, 8.164, 22.024], [9.71, 9.324, 18.336], [4.42, 9.453, 22.4], [7.924, 7.012, 22.452], [2.556, 3.099, 16.535], [1.454, 3.734, 14.08], [4.465, 5.078, 18.86], [4.373, 5.409, 14.419], [7.924, 5.58, 20.926], [1.006, 1.53, 16.992], [4.991, 2.75, 17.655], [10.257, 8.438, 13.958], [5.787, 8.96, 18.418], [1.061, 5.968, 15.107], [2.634, 9.273, 18.28], [4.422, 7.014, 22.452], [4.424, 4.209, 22.397], [0.896, 6.738, 17.09], [2.7, 4.15, 18.304], [0.92, 9.455, 22.396], [4.423, 5.582, 20.926], [8.03, 6.707, 16.977], [8.047, 5.32, 18.779], [7.929, 1.767, 22.466], [4.425, 0.335, 20.938], [0.926, 4.21, 22.393], [2.734, 4.736, 15.193], [6.178, 9.422, 20.447], [2.675, 6.702, 20.628], [6.179, 2.918, 22.032], [2.677, 1.45, 20.643], [9.492, 0.631, 17.132], [6.174, 6.696, 20.635], [8.808, 5.836, 13.91], [2.672, 9.425, 20.442], [9.677, 4.174, 20.442], [2.678, 2.921, 22.028], [6.178, 1.446, 20.65], [4.693, 0.959, 16.724], [0.924, 2.828, 18.567], [9.675, 1.45, 20.646], [7.926, 0.332, 20.939], [9.759, 8.015, 16.829], [7.83, 0.134, 18.822], [1.996, 8.396, 16.333], [2.674, 8.166, 22.021], [7.58, 7.774, 15.278], [6.174, 4.204, 18.281], [0.924, 5.584, 20.92], [7.929, 4.208, 22.4], [9.669, 9.425, 20.445], [9.753, 4.019, 18.237], [10.197, 4.416, 14.673], [0.925, 7.014, 22.448], [2.972, 1.072, 12.485], [0.804, 1.565, 13.442], [0.849, 0.258, 15.232], [5.288, 1.472, 9.338], [6.532, 5.243, 14.312], [1.319, 9.134, 14.762], [5.5, 2.755, 13.284], [7.677, 8.113, 18.321], [8.577, 7.676, 13.806], [4.624, 2.527, 10.994], [7.417, 0.933, 14.565], [10.194, 3.092, 16.268], [9.65, 5.461, 16.726], [4.786, 7.48, 15.455], [2.967, 9.393, 13.849]]}, "run_times": ["melt and quench of 2 cells with the learned potential PET-MAD, 64 runs (159 atoms): 2,038 to 5,096 s each on 4 vCPUs (AMD EPYC, Intel Xeon).", "r²SCAN relaxation, 122 runs (159 atoms): 91 to 1,051 s each on 16 vCPUs (AMD EPYC, Intel Xeon).", "HSE06 single point, 4 runs (159 atoms): 439 to 852 s each on 16 vCPUs (AMD EPYC, Intel Xeon)."]}